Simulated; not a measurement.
{"formula": "Ru2ZrSn", "space_group": "P4/mmm", "property": "plasma frequency and Fermi velocity", "method": {"name": "r²SCAN", "program": "The DFT code and BoltzTraP2 26.3.1", "known_error": "In our tests on 28 metals, its plasma frequencies missed the measured ones by 13% in the median and were mostly too high, most of all in the magnets Fe and FeSn, at 1.7 and 2.6 times the measured."}, "notes": ["BoltzTraP2 interpolated the bands from 720 irreducible k-points. The sums over the Fermi surface are at 300 K, without spin–orbit coupling. The plasma frequency is Drude's, unscreened. All electrons are taken to have one mean free path λ, which isn't calculated. Correlations that make electrons heavier are left out."], "caution": "Some of these results are doubtful; see the notes after them.", "values": {"plasma_frequency_eV": 1.22, "rms_fermi_velocity_1e5_m_per_s": 2.95, "resistivity_times_mean_free_path_1e-16_ohm_m2": 127, "lowest_plasma_frequency_eV": 1.04, "highest_plasma_frequency_eV": 1.52, "resistivity_times_mean_free_path_along_best_axis_1e-16_ohm_m2": 64.1, "resistivity_times_mean_free_path_along_worst_axis_1e-16_ohm_m2": 249}, "structure": {"cell": {"a": 4.481, "c": 3.317}, "sites": [["Ru", "2e", 0, 0.5, 0.5], ["Zr", "1a", 0, 0, 0], ["Sn", "1c", 0.5, 0.5, 0]], "relaxed_in": "r²SCAN", "starting_structure": "a calculated one from the Open Quantum Materials Database"}, "ground_state": {"method": "r²SCAN", "program": "dft", "energy_above_hull_meV_per_atom": 73, "magnetic_order": "none"}, "notes_on_the_results": {"notes": ["The plasma frequency is 1.04 eV in the ab plane and 1.52 along c, with a root mean square of 1.22. On their own k-mesh, these sums have 0.11 states per eV and atom at the Fermi level.", "The resistivity times λ is 249 × 10⁻¹⁶ Ω m² in the ab plane and 64.1 along c, with a harmonic mean of 127.", "In this method it has few carriers, whose number rests on a slight overlap of the bands, so these figures are only rough.", "The remaining notes are on the crystal's structure and ground state.", "The crystal lies 73 meV per atom above another structure of this formula, one from the Materials Project in space group Fm-3m."]}, "run_times": {"this_property": ["r²SCAN single point with band energies, 5 runs (4 atoms, 648 k-points): from 5 s (bands at 120 k-points) to 13 s (bands at 720 k-points) on 4 vCPUs, summing to 51 s.", "BoltzTraP2, band interpolation and Boltzmann transport, 3 runs (4 atoms, 5 bands): from 6 s (120 irreducible k-points) to 9 s (720 irreducible k-points) on 4 vCPUs (AMD EPYC), summing to 21 s.", "Together these used 4.8 vCPU-minutes."]}}